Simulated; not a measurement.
{"property": "formation energy and charge levels of a defect in a 2D semiconductor or insulator", "host": "monolayer GaTe (GaSe type)", "formula": "GaTe", "defect": "Sb on a site of Ga", "symbol": "Sb_Ga", "series": ["Atoms on a site of Ga, in monolayer GaTe, with what is put in changing", "Monolayers with Sb on the site of a cation, with the host changing"], "method": "Plane-wave PAW DFT in our DFT code, on a free-standing monolayer that repeats only in its plane, with no symmetry and no vibrations. r²SCAN+rVV10 made 85 rough relaxations in a cell of 36 sites at one k-point, from different sites, remade bonds, random moves and net spins, and from the lowest neutral shapes among 120 relaxations in the learned potential PET-MAD and in another. r²SCAN+rVV10 relaxed the lowest few at each charge in the main cell of 144 sites at Γ, and HSE06, which has no dispersion here, relaxed the lowest few of those, and each charge's shape at the next. r²SCAN+rVV10 also tried HSE06's lowest. rev-vdW-DF2 relaxed only r²SCAN+rVV10's lowest, or failing that HSE06's. Each of these three functionals has its own lattice, which is held. Forces were brought under 0.025 eV/Å. The charges from −2 to +2 were tried. The screened hybrid is a single point on HSE06's structure. It is r²SCAN with a share of exact exchange that follows the sheet's calculated screening, from 11% at short range to 100% at long range. Spin–orbit coupling is only in the values that name it, which are single points with any moment along the normal. Each listed charge's lowest state in the main cell was tested by our DFT code's search for lower electronic states. A charged cell is corrected to a lone defect by our own form of the dielectric-slab correction (after Komsa and others, Phys. Rev. X 4, 031044), with r²SCAN+rVV10's static polarisabilities and the far atoms' potentials.", "lab_check_and_known_error": "This kind missed its lab check for levels, sites and ionisation energies, and passed it for the type of doping. The levels were measured by tunnelling in Mo and W dichalcogenides on substrates, while these sheets are free, and are themselves uncertain by 0.1 to 0.35 eV. With spin–orbit shifts added, HSE06's one-electron levels missed 21 measured depths by 0.30 eV on average (14% of the gap, against a mark of 10%), mostly by being shallower, and ordered 87% of clearly different pairs rightly. Its charge transition levels missed 12 by 0.29 eV (15%), the screened hybrid's by 0.27 (14%), and both ordered only 55% rightly. HSE06 had the measured type of doping in 24 of 26 cases, and the site, shape or spin in 10 of 14, some of them measured on thicker crystals, and two hosts' ionisation energies missed by 3% on average. Before doubtful measurements were set aside those were 25 of 29, 10 of 15 and, for three hosts, 6%. No formation energy was checked against a measurement. In r²SCAN+rVV10, and mostly in Mo and W dichalcogenides, a cell about twice as large moved formation energies and levels by 0.02 eV on average (under 1% of the mean energy or gap), though a shallow carrier's can move by 0.2. In that functional VASP repeated 49 formation energies to 0.02 eV on average (0.7% of their mean size), and 99 levels to under 0.01 eV (0.3% of the gap). In 59 cases from across this kind, a search with three times the starts found an HSE06 state that was over 0.1 eV lower (4% of a typical gap) at 10 of 195 charges, by up to 0.85 eV, though at none in a Mo or W dichalcogenide.", "definitions": "A defect counts as named while its guests stay near their sites and no other atom leaves its own by most of a bond. Other defects of the same atoms, such as swaps, weren't searched in full. Charge transition levels are thermodynamic, between the lowest shapes and spins found at each charge, and include the weakly screened energy of charging a sheet in vacuum. Of the band gaps, only the screened hybrid's and G₀W₀'s have that energy too, so a level just beyond another method's edge (a negative depth) can be inside a free sheet's gap. The screened hybrid's depths can be a few tenths of an eV too large, as its gap is mostly wider than G₀W₀'s and lacks spin–orbit coupling. A substrate or a dielectric would narrow the gap, and make donors and acceptors shallower. A carrier spreads over the cell if its mean weight on the outer half of the atoms is over 60% of that on all. A charge that is only such a carrier isn't counted, and a method that doesn't hold a charge has no value for its levels. A defect that is positive at mid-gap acts as a donor, and one that is negative as an acceptor, while a neutral one may still be a deep trap. There two charges are given where a level lies within 0.1 eV, and a neutral defect's spread carrier counts as given up. The screening length is 2π times the in-plane polarisability. One-electron levels are Kohn–Sham eigenvalues above that method's valence band, aligned by the far atoms with no charge correction. They're among the ten bands on either side of the last filled one, less those that spread over the cell. Without spin or spin–orbit coupling each holds two electrons. HSE06's solid reservoirs have r²SCAN+rVV10's cells, which are scaled to its own minimum unless they hold layers, chains or molecules. In a limit that is rich in one of the host's elements, the monolayer sets the other's, and no further compound is considered. A method in which the monolayer is unstable against its elements has no such limits. Heights count from the bent sheet, and nearest atoms are in Å from the defect's middle, with z along the normal. Moments are Hirshfeld's. A small v is a vacancy.", "notes": ["Sb_Ga(0) is counted, in r²SCAN+rVV10 and the runs that start from it, with another shape. There: One Sb lies 0.13 Å inwards and 0.24 Å sideways from a site of Ga, with 1 Ga at 2.65 Å and 2 Te at 2.82 Å. From it, that site's other neighbours are 1 Te at 3.38 Å. The sheet bends by 0.2 Å across the cell.", "In HSE06 and the screened hybrid the charge +2 is stable over less than 0.15 eV, which is within the method's error.", "In the screened hybrid the charge -2 is stable over less than 0.15 eV, which is within the method's error."], "host_values": {"lattice_constants_Å": {"HSE06": [4.091], "r²SCAN+rVV10": [4.064], "rev-vdW-DF2": [4.107]}, "bonds_in_HSE06_Å": {"Ga–Ga": [2.45], "Ga–Te": [2.67]}, "band_gap_eV": {"HSE06": 2.17, "screened hybrid": 2.83, "r²SCAN+rVV10": 1.85, "rev-vdW-DF2": 1.45, "r²SCAN+rVV10 with spin–orbit coupling": 1.71, "G₀W₀ from r²SCAN, on HSE06's structure": 2.87}, "valence_band_from_the_vacuum_eV": {"HSE06": -5.73, "screened hybrid": -6.09, "r²SCAN+rVV10": -5.54, "rev-vdW-DF2": -5.5, "r²SCAN+rVV10 with spin–orbit coupling": -5.41}, "static_screening_length_in_r²SCAN+rVV10_Å": 44.5, "carriers_trapped_by_the_perfect_sheet": {"about": "In the same cells and methods, the sheet with no defect was searched for a pair of holes or of electrons that traps itself, from joined atoms and broken bonds, and in HSE06 for a single carrier, from a few distortions. A positive depth means that they are lower trapped than in the band, and a negative one that the state is metastable. No barrier to trapping was calculated, and none of this was checked against a measurement.", "states": [{"carriers": "a hole", "structure_in_HSE06": "No bond is made or broken. The largest moment is 0.07 μB, on Te.", "transition": "(+1/0)", "above_the_valence_band_eV": {"HSE06": -0.29, "screened hybrid": 0.07}}]}, "formation_energy_eV_per_formula_unit": {"HSE06": -0.93, "r²SCAN+rVV10": -0.72, "rev-vdW-DF2": -0.58}}, "formation_energy_when_neutral_eV": {"caution": "Some of these results are doubtful; see the notes after them.", "from solid Sb (R-3m) and solid Ga (Cmce)": {"HSE06": 1.98, "r²SCAN+rVV10": 1.99, "rev-vdW-DF2": 1.69}, "on the two limits": "They are lower bounds, since a guest's own compounds with the host's elements may form first, which can raise them by several eV.", "Ga-rich, with Sb from solid Sb (R-3m)": {"HSE06": 1.98, "r²SCAN+rVV10": 1.99, "rev-vdW-DF2": 1.69}, "Te-rich, with Sb from solid Sb (R-3m)": {"HSE06": 1.05, "r²SCAN+rVV10": 1.27, "rev-vdW-DF2": 1.11}, "notes_on_the_results": {"caution": ["At the charge 0, r²SCAN+rVV10 has another shape or spin than HSE06, and rev-vdW-DF2 starts from that."]}}, "charge_with_the_Fermi_level_at_mid_gap": {"HSE06": "0", "screened hybrid": "0", "r²SCAN+rVV10": "0", "rev-vdW-DF2": "0"}, "charges_stable_within_the_gap": {"HSE06": [2, 1, 0, -1], "screened hybrid": [2, 1, 0, -1, -2]}, "charge_transition_levels": [{"transition": "(+2/+1)", "caution": "Some of these results are doubtful; see the notes after them.", "from_the_vacuum_eV": {"HSE06": -5.72, "screened hybrid": -5.83, "r²SCAN+rVV10": -5.78, "rev-vdW-DF2": -5.86, "r²SCAN+rVV10 with spin–orbit coupling": -5.76}, "above_the_valence_band_eV": {"HSE06": 0.01, "screened hybrid": 0.25, "r²SCAN+rVV10": -0.24, "rev-vdW-DF2": -0.36, "r²SCAN+rVV10 with spin–orbit coupling": -0.35}, "below_the_conduction_band_eV": {"HSE06": 2.17, "screened hybrid": 2.58, "r²SCAN+rVV10": 2.09, "rev-vdW-DF2": 1.81, "r²SCAN+rVV10 with spin–orbit coupling": 2.06}, "notes_on_the_results": {"caution": ["In the screened hybrid the perfect sheet's own level for trapped holes is deeper than this one or within 0.2 eV of it, so in this step the defect holds them little better, if at all."]}}, {"transition": "(+1/0)", "caution": "Some of these results are doubtful; see the notes after them.", "from_the_vacuum_eV": {"HSE06": -5.17, "screened hybrid": -5.17, "r²SCAN+rVV10": -5.13, "rev-vdW-DF2": -5.26, "r²SCAN+rVV10 with spin–orbit coupling": -5.12}, "above_the_valence_band_eV": {"HSE06": 0.56, "screened hybrid": 0.92, "r²SCAN+rVV10": 0.41, "rev-vdW-DF2": 0.24, "r²SCAN+rVV10 with spin–orbit coupling": 0.29}, "below_the_conduction_band_eV": {"HSE06": 1.62, "screened hybrid": 1.92, "r²SCAN+rVV10": 1.44, "rev-vdW-DF2": 1.21, "r²SCAN+rVV10 with spin–orbit coupling": 1.42}, "notes_on_the_results": {"caution": ["At the charge 0, r²SCAN+rVV10 has another shape or spin than HSE06, and rev-vdW-DF2 starts from that."]}}, {"transition": "(0/-1)", "caution": "Some of these results are doubtful; see the notes after them.", "from_the_vacuum_eV": {"HSE06": -3.74, "screened hybrid": -3.8, "r²SCAN+rVV10": -3.8, "rev-vdW-DF2": -3.87, "r²SCAN+rVV10 with spin–orbit coupling": -3.8}, "above_the_valence_band_eV": {"HSE06": 1.99, "screened hybrid": 2.29, "r²SCAN+rVV10": 1.74, "rev-vdW-DF2": 1.63, "r²SCAN+rVV10 with spin–orbit coupling": 1.61}, "below_the_conduction_band_eV": {"HSE06": 0.18, "screened hybrid": 0.54, "r²SCAN+rVV10": 0.11, "rev-vdW-DF2": -0.18, "r²SCAN+rVV10 with spin–orbit coupling": 0.1}, "notes_on_the_results": {"caution": ["At the charge 0, r²SCAN+rVV10 has another shape or spin than HSE06, and rev-vdW-DF2 starts from that."]}}, {"transition": "(-1/-2)", "from_the_vacuum_eV": {"HSE06": -3.31, "screened hybrid": -3.31, "r²SCAN+rVV10": -3.25, "rev-vdW-DF2": -3.43, "r²SCAN+rVV10 with spin–orbit coupling": -3.26}, "above_the_valence_band_eV": {"HSE06": 2.42, "screened hybrid": 2.78, "r²SCAN+rVV10": 2.29, "rev-vdW-DF2": 2.07, "r²SCAN+rVV10 with spin–orbit coupling": 2.15}, "below_the_conduction_band_eV": {"HSE06": -0.25, "screened hybrid": 0.06, "r²SCAN+rVV10": -0.44, "rev-vdW-DF2": -0.62, "r²SCAN+rVV10 with spin–orbit coupling": -0.44}}], "agreement_of_the_methods": "HSE06, r²SCAN+rVV10 and rev-vdW-DF2 agree on the sign of the formation energy from the elements, and span 0.30 eV, or 15% of the largest. HSE06, screened hybrid, r²SCAN+rVV10 and rev-vdW-DF2 agree on its charge at mid-gap. From the vacuum, the 4 functionals' (+2/+1) levels span 0.14 eV, or 6% of HSE06's gap. From the vacuum, the 4 functionals' (+1/0) levels span 0.13 eV, or 6% of HSE06's gap. From the vacuum, the 4 functionals' (0/-1) levels span 0.13 eV, or 6% of HSE06's gap. From the vacuum, the 4 functionals' (-1/-2) levels span 0.18 eV, or 8% of HSE06's gap.", "states": [{"charge": 2, "method": "HSE06", "net_spin_μB": 0, "structure": "One Sb lies 0.06 Å inwards from a site of Ga, with 3 Te at 2.77 Å and 1 Ga at 2.82 Å.", "Bader_charges_e": ["Sb +0.36"], "one_electron_levels_in_the_gap_eV": {"HSE06": ["1.21: empty, 62% on Te, 24% on Ga, 14% on Sb", "1.87 (×2): empty, 46% on Te, 29% on Sb, 25% on Ga", "2.15: empty, 51% on Te, 43% on Ga, 6% on Sb"], "r²SCAN+rVV10 with spin–orbit coupling": ["0.74 (×2): empty", "1.28 (×2): empty", "1.37 (×2): empty"]}, "charge_correction_eV": 2.64, "nearest_atoms": ["Sb 0.00 0.00 1.09", "Te 0.00 2.43 2.42", "Te 2.11 -1.22 2.42", "Te -2.11 -1.22 2.42", "Ga 0.00 0.00 -1.72"]}, {"charge": 1, "method": "HSE06", "net_spin_μB": 1, "structure": "One Sb lies 0.12 Å sideways from a site of Ga, with 1 Ga at 2.74 Å and 3 Te at 2.80 (×2) and 3.06 Å.", "largest_moments_μB": ["Te 0.39", "Sb 0.16", "Ga 0.10", "Te 0.06", "Te 0.06"], "Bader_charges_e": ["Sb +0.32"], "one_electron_levels_in_the_gap_eV": {"HSE06": ["0.42: up, filled, 61% on Te, 21% on Ga, 19% on Sb", "1.99 (×2): up, empty, 47% on Te, 27% on Ga, 26% on Sb", "1.24: down, empty, 63% on Te, 23% on Ga, 14% on Sb", "2.09 (×2): down, empty, 48% on Te, 30% on Ga, 22% on Sb"], "r²SCAN+rVV10 with spin–orbit coupling": ["0.26: filled", "0.81: empty", "1.42: empty", "1.51 (×2): empty", "1.61: empty"]}, "charge_correction_eV": 0.66, "nearest_atoms": ["Sb 0.00 0.00 1.21", "Te 0.15 2.52 2.42", "Te 2.25 -1.12 2.44", "Ga 0.21 0.13 -1.52", "Te -2.26 -1.30 2.80", "Ga -2.01 -3.52 1.33", "Ga -4.05 0.03 1.32", "Ga 2.15 -3.54 1.21"], "next_states_found": [{"higher_by_eV": {"HSE06": 0.04}, "net_spin_μB": 1, "structure": "One Sb lies 0.16 Å outwards from a site of Ga, with 1 Ga at 2.78 Å and 3 Te at 2.87 Å."}]}, {"charge": 0, "method": "HSE06", "net_spin_μB": 0, "structure": "One Sb lies 0.64 Å inwards and 1.32 Å sideways from a site of Ga, with 1 Ga at 2.60 Å and 2 Te at 2.80 Å. From it, that site's other neighbours are 1 Te at 4.08 Å.", "Bader_charges_e": ["Sb +0.23"], "one_electron_levels_in_the_gap_eV": {"HSE06": ["0.22: filled, 71% on Te, 21% on Ga, 9% on Sb", "2.08: empty, 57% on Te, 34% on Ga, 9% on Sb"], "r²SCAN+rVV10 with spin–orbit coupling": ["0.42 (×2): filled", "1.60 (×2): empty"]}, "nearest_atoms": ["Sb 0.00 -0.66 0.57", "Ga 0.00 0.82 -1.57", "Te 0.00 2.97 2.44", "Te 2.09 -0.53 2.42", "Te -2.09 -0.53 2.42", "Ga 2.15 -2.99 1.30", "Ga -2.15 -2.99 1.30", "Ga 2.05 -2.90 -1.17", "Ga -2.05 -2.90 -1.17", "Te 2.10 -0.56 -2.54", "Te -2.10 -0.56 -2.54", "Te 0.00 -4.08 2.50", "Ga -1.95 4.19 1.27", "Ga 1.95 4.19 1.27", "Ga -4.12 0.71 1.16", "Ga 4.13 0.71 1.17"], "next_states_found": [{"higher_by_eV": {"HSE06": 0.01}, "net_spin_μB": 0, "structure": "One Sb lies 0.12 Å inwards and 0.22 Å sideways from a site of Ga, with 1 Ga at 2.66 Å and 2 Te at 2.81 Å. From it, that site's other neighbours are 1 Te at 3.44 Å. The sheet bends by 0.2 Å across the cell."}]}, {"charge": -1, "method": "HSE06", "net_spin_μB": 1, "structure": "One Sb lies 0.31 Å inwards and 0.59 Å sideways from a site of Ga, with 1 Ga at 2.61 Å and 2 Te at 2.82 and 3.29 Å. From it, that site's other neighbours are 1 Te at 3.38 Å. The sheet bends by 0.2 Å across the cell.", "largest_moments_μB": ["Sb 0.43", "Te 0.24"], "Bader_charges_e": ["Sb +0.17"], "one_electron_levels_in_the_gap_eV": {"HSE06": ["0.01: up, filled, 63% on Te, 37% on Ga", "0.60: up, filled, 66% on Te, 21% on Ga, 13% on Sb", "1.11: up, filled, 46% on Te, 35% on Sb, 19% on Ga", "0.01 (×2): down, filled, 63% on Te, 36% on Ga", "0.66: down, filled, 65% on Te, 21% on Ga, 14% on Sb", "2.06: down, empty, 43% on Te, 29% on Sb, 28% on Ga"], "r²SCAN+rVV10 with spin–orbit coupling": ["0.51: filled", "0.56: filled", "0.98: filled", "1.63: empty"]}, "charge_correction_eV": 0.66, "nearest_atoms": ["Sb 0.00 0.00 0.96", "Ga 0.48 0.58 -1.53", "Te 2.34 -0.59 2.41", "Te 0.29 2.89 2.52", "Te -2.32 -0.91 3.24", "Ga -1.87 -2.84 1.52", "Ga 2.30 -2.96 1.20", "Ga -3.79 0.42 1.53", "Ga -1.79 -2.86 -0.97", "Te -1.80 -0.62 -2.44", "Ga -1.72 4.03 1.29", "Ga 2.22 4.04 1.18", "Ga 4.34 0.57 1.07"], "next_states_found": [{"higher_by_eV": {"HSE06": 0.06}, "net_spin_μB": 1, "structure": "One Sb lies 0.46 Å inwards and 1.00 Å sideways from a site of Ga, with 1 Ga at 2.60 Å and 2 Te at 2.81 and 3.20 Å. From it, that site's other neighbours are 1 Te at 3.70 Å. The sheet bends by 0.2 Å across the cell."}]}, {"charge": -2, "method": "HSE06", "net_spin_μB": 0, "structure": "One Sb lies 0.26 Å inwards and 0.52 Å sideways from a site of Ga, with 2 Ga at 2.60 and 2.73 Å and 1 Te at 2.80 Å. From it, that site's other neighbours are 2 Te at 3.48 and 3.69 Å. Of the host's atoms, these have drawn apart: Ga–Te from 2.67 to 3.46 Å. The sheet bends by 0.2 Å across the cell.", "Bader_charges_e": ["Sb +0.01"], "one_electron_levels_in_the_gap_eV": {"HSE06": ["0.05 (×2): filled, 62% on Te, 36% on Ga", "0.37: filled, 76% on Te, 18% on Ga, 6% on Sb", "0.75: filled, 72% on Te, 21% on Ga, 7% on Sb", "0.88: filled, 54% on Te, 23% on Ga, 23% on Sb"], "r²SCAN+rVV10 with spin–orbit coupling": ["0.01 (×2): filled", "0.37 (×2): filled", "0.67 (×2): filled", "0.79 (×2): filled"]}, "charge_correction_eV": 2.63, "nearest_atoms": ["Sb 0.00 0.00 0.98", "Ga 0.45 0.28 -1.56", "Te 2.34 -0.71 2.36", "Ga -1.24 -2.41 1.26", "Te 0.38 3.09 2.97", "Te -2.36 -1.13 3.28", "Ga -3.72 0.27 1.56", "Ga 2.40 -3.08 1.15", "Ga -1.59 3.89 1.47", "Ga 2.21 3.94 1.36", "Te -1.83 -0.76 -2.57", "Ga 4.36 0.46 1.09", "Ga -1.80 -3.02 -1.07"]}], "lowest_neutral_shapes_of_the_search": [{"method": "r²SCAN+rVV10, roughly, in the small cell", "above_the_lowest_eV": 0.0, "net_spin_μB": 0, "structure": "One Sb lies 0.17 Å inwards and 0.41 Å sideways from a site of Ga, with 1 Ga at 2.65 Å and 3 Te at 2.81, 2.86 and 3.26 Å."}, {"method": "r²SCAN+rVV10, roughly, in the small cell", "above_the_lowest_eV": 0.13, "net_spin_μB": 0, "structure": "One Sb lies 0.08 Å inwards and 0.43 Å sideways from a site of Ga, with 1 Ga at 2.66 Å and 2 Te at 2.85 Å. From it, that site's other neighbours are 1 Te at 3.32 Å."}, {"method": "r²SCAN+rVV10, roughly, in the small cell", "above_the_lowest_eV": 0.21, "net_spin_μB": 0, "structure": "One Sb lies 0.63 Å inwards and 1.29 Å sideways from a site of Ga, with 1 Ga at 2.58 Å and 2 Te at 2.82 Å. From it, that site's other neighbours are 1 Te at 3.83 Å."}, {"method": "r²SCAN+rVV10, roughly, in the small cell", "above_the_lowest_eV": 0.29, "net_spin_μB": 0, "structure": "One Ga lies 1.21 Å inwards and 1.06 Å sideways from a site of Ga, with 1 Sb at 2.50 Å and 2 Te at 2.54 Å. From it, that site's other neighbours are 2 Te at 3.81 Å. One Sb lies in the sheet's middle plane, with 1 Ga at 2.50 Å and 4 Te at 3.07 Å. A site of Ga is empty, and around it Te–Te is 3.98 (×2) and 4.01 Å, against 4.06 Å in the perfect sheet. Those two sites are 2.42 Å apart, one above the other."}], "run_times": ["r²SCAN+rVV10 single point in our DFT code (36 atoms): 15 s on 4 vCPUs (AMD EPYC).", "r²SCAN+rVV10 rough relaxations of the search, up to eight in turn, in our DFT code, 19 runs (36 atoms): 34 to 1,010 s each on 4 vCPUs (AMD EPYC, Intel Xeon).", "relaxations with a learned potential, and not DFT (36 atoms): 3 s on one shared H100.", "relaxations with the learned potential PET-MAD, and not DFT (36 atoms): 89 s on 16 vCPUs (AMD EPYC).", "r²SCAN+rVV10 single point in our DFT code, 7 runs (144 atoms): 71 to 181 s each on 16 vCPUs (AMD EPYC, Intel Xeon).", "r²SCAN+rVV10 relaxation in our DFT code, 8 runs (144 atoms): 116 to 312 s each on 16 vCPUs (AMD EPYC, Intel Xeon).", "r²SCAN+rVV10 relaxation in our DFT code, in which at least one calculation stopped for want of memory (144 atoms): 494 s on 16 vCPUs (AMD EPYC).", "r²SCAN+rVV10 relaxation in our DFT code (144 atoms): 23 s on one H200.", "HSE06 single point in our DFT code (144 atoms): 19 s on one H200.", "HSE06 relaxation in our DFT code, 17 runs (144 atoms): 13 to 36 s each on one H200.", "HSE06 relaxation in our DFT code (144 atoms): 926 s on 16 vCPUs (AMD EPYC).", "HSE06 search for a lower electronic state in our DFT code, 5 runs (144 atoms): 43 to 52 s each on one H200.", "r²SCAN+rVV10 search for a lower electronic state in our DFT code, in which at least one calculation stopped for want of memory, 2 runs (144 atoms): 207 to 368 s each on 16 vCPUs (AMD EPYC, Intel Xeon).", "r²SCAN+rVV10 search for a lower electronic state in our DFT code, 2 runs (144 atoms): 14 s each on one H200.", "screened hybrid single point in our DFT code (144 atoms): 62 s on one H200.", "screened hybrid single point with a search for a lower electronic state in our DFT code, 5 runs (144 atoms): 69 to 172 s each on one H200.", "rev-vdW-DF2 single point in our DFT code (144 atoms): 58 s on 16 vCPUs (AMD EPYC).", "rev-vdW-DF2 relaxation with a search for a lower electronic state in our DFT code, 5 runs (144 atoms): 118 to 347 s each on 16 vCPUs (AMD EPYC, Intel Xeon).", "r²SCAN+rVV10 spin–orbit single point in our DFT code (144 atoms): 23 s on one H200.", "r²SCAN+rVV10 spin–orbit single point with a search for a lower electronic state in our DFT code, 5 runs (144 atoms): 15 to 51 s each on one H200.", "HSE06 search for a lower electronic state in our DFT code, in which at least one calculation stopped for want of memory, 3 runs (144 atoms): 1,271 to 2,126 s each on 16 vCPUs (AMD EPYC, Intel Xeon).", "HSE06 search for a lower electronic state in our DFT code, 3 runs (144 atoms): 1,046 to 1,599 s each on 60 vCPUs (AMD EPYC, Intel Xeon).", "r²SCAN+rVV10 search for a lower electronic state in our DFT code, 4 runs (144 atoms): 190 to 1,013 s each on 16 vCPUs (AMD EPYC, Intel Xeon)."]}